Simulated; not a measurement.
{"formula": "Ag3Au3Zn10", "space_group": "P-62m", "property": "relaxed structure and formation energy", "method": {"name": "r²SCAN", "program": "dft", "known_error": "On alloys and other crystals with few anions or none in our tests, it missed measured formation enthalpies by 0.05 eV per atom and volumes by 1.5% on average. Its competing phases and elements may have used any of our builds. Put on one zero, their energies agreed within 0.13 meV per atom in nine of ten, but about one magnetic run in fifty ended in another state."}, "notes": ["A learned potential took the relaxation's first steps, and DFT finished it. No distortion of lower symmetry was looked for, except any that an order of spins or orbitals brings, so the crystal may be unstable against one.", "The values with spin–orbit coupling rest on a further run, with no atom moved. All the others leave it out.", "The hull is built from a list of measured and predicted phases of these elements, in the same method. Most of those were relaxed by a learned potential and then loosely by DFT, which in a few left the potential's cell as it was.", "In our tests the cohesive energies of 22 transition metals missed by 0.4 eV per atom on average, and a compound carries its elements' errors in proportion.", "The states at the Fermi level are averaged over about 0.1 eV.", "A label such as Zn1 counts that element's sites, in the structure's order.", "The formation energy is relative to fcc Ag, fcc Au and hcp Zn.", "Our list of phases has no other structure of this formula, so none was compared."], "structure": {"cell": {"a": 7.632, "c": 5.079}, "sites": [["Ag", "3f", 0.4003, 0, 0], ["Au", "3g", 0.617, 0, 0.5], ["Zn", "3f", 0.7935, 0, 0], ["Zn", "3g", 0.2461, 0, 0.5], ["Zn", "4h", "1/3", "2/3", 0.2512]], "relaxed_in": "r²SCAN", "before_relaxation": {"source": "a calculated one from the Alexandria database", "space_group": "P-62m", "cell": {"a": 7.695, "c": 5.207}, "sites": [["Ag", "3f", 0.4028, 0, 0], ["Au", "3g", 0.6123, 0, 0.5], ["Zn", "3f", 0.791, 0, 0], ["Zn", "3g", 0.2378, 0, 0.5], ["Zn", "4h", "1/3", "2/3", 0.2517]]}}, "values": {"formation_energy_eV_per_atom": -0.06, "energy_above_hull_meV_per_atom": 82, "cohesive_energy_eV_per_atom": 2.16, "band_gap_eV": 0.0, "states_at_fermi_level_per_eV_per_atom": 0.18, "unenhanced_sommerfeld_coefficient_mJ_per_K2_per_mol_of_atoms": 0.43, "density_g_per_cm3": 10.16, "volume_Å3_per_atom": 16.01, "magnetic_order": "none", "formation_energy_with_spin_orbit_eV_per_atom": -0.068, "band_gap_with_spin_orbit_eV": 0.0, "states_at_fermi_level_with_spin_orbit_per_eV_per_atom": 0.19, "dimensions_of_bonding": 3, "is_polar": false, "nearest_neighbours_Å": {"Zn–Zn": 2.53, "Au–Zn": 2.57, "Ag–Zn": 2.65}, "neighbours": {"Ag": "9 Zn at 2.65 to 3.00 Å and 2 Au at 3.03 Å", "Au": "9 Zn at 2.57 to 2.87 Å and 2 Ag at 3.03 Å", "Zn1": "3 Ag (2 at 2.65 and 1 at 3.00 Å), 6 Zn (2 at 2.73 and 4 at 3.08 Å) and 2 Au at 2.87 Å", "Zn2": "3 Au (2 at 2.57 and 1 at 2.83 Å), 2 Ag at 2.80 Å and 10 Zn (4 at 3.08, 4 at 3.19 and 2 at 3.25 Å)", "Zn3": "5 Zn (1 at 2.53, 1 at 2.55 and 3 at 3.19 Å), 3 Ag at 2.66 Å and 3 Au at 2.69 Å"}, "lowest_mixture_of_other_formulas": [{"formula": "AuZn3", "space_group": "Pm-3n", "share_of_atoms": 0.667, "formation_energy_eV_per_atom": -0.18, "structure_is_from": "the Materials Project"}, {"formula": "Ag2Zn", "space_group": "P-62m", "share_of_atoms": 0.25, "formation_energy_eV_per_atom": -0.038, "structure_is_from": "Alexandria"}, {"formula": "AgAuZn2", "space_group": "Fm-3m", "share_of_atoms": 0.083, "formation_energy_eV_per_atom": -0.158, "structure_is_from": "the Materials Project"}], "energy_above_that_mixture_meV_per_atom": 82}, "notes_on_the_results": {"notes": ["No lower state came from starting with parallel spins."]}, "run_times": {"relaxation_and_ground_state": ["The learned potential PET-MAD, first guess at the structure, which DFT may not use (16 atoms): 27 s on 4 vCPUs (AMD EPYC).", "r²SCAN single point, 5 runs (16 atoms): from 26 s (45 k-points, spin-polarised) to 79 s (490 k-points) on 4 vCPUs (Intel Xeon), summing to 4.2 min.", "r²SCAN relaxation (16 atoms, 200 k-points, 5 steps): 19 s on 16 vCPUs (Intel Xeon).", "r²SCAN single point with band energies (16 atoms, 200 k-points, bands at 104 k-points): 37 s on 16 vCPUs (Intel Xeon).", "r²SCAN single point with density of states (16 atoms, 96 k-points, 768-point k-mesh for the density of states): 22 s on 16 vCPUs (Intel Xeon).", "r²SCAN+SOC single point with density of states (16 atoms, 96 k-points, 768-point k-mesh for the density of states): 65 s on 16 vCPUs (Intel Xeon).", "Together these used 57 vCPU-minutes."]}}